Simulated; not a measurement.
{"material": "K₀.₅Ag₀.₅TaO₃/K₀.₅Na₀.₅NbO₃ on SrTiO₃(001)", "family": "junctions of perovskite oxides", "design": {"substrate": "SrTiO3", "face": "001", "first": "K0.5Ag0.5TaO3", "second": "K0.5Na0.5NbO3"}, "junction": "K₀.₅Ag₀.₅TaO₃/K₀.₅Na₀.₅NbO₃ on SrTiO₃(001)", "structure": "perovskite", "substrate": "SrTiO₃", "face": "(001)", "method": {"program": "dft", "version": "0.2.0 for most permittivities and relaxations of superlattices", "settings": "PAW at 520 eV. Each layer is relaxed in r²SCAN as a strained bulk crystal. Its band edges are those of a dielectric-dependent hybrid, which is PBE0 with its share of exact exchange set once to the inverse of the layer's electronic permittivity in r²SCAN. r²SCAN adds the shifts from a finer k-mesh and from spin–orbit coupling. The potentials at the atoms of an r²SCAN superlattice line up the two layers, whose middles are held while the interfaces relax, and the barriers are the mean of its two interfaces'."}, "check_against_measurements": {"summary": "The barrier for holes was compared with five measured junctions (Schafranek et al., 2011; Treske et al., 2015; Baniecki et al., 2017; Kim et al., 2019; Hoffmann et al., 2026), which are too few for a verdict. Two of the five are photoemission values that their authors think 0.3 and 0.4 eV too small, and two more junctions were left out since laboratories disagree. Its mean error was 0.58 eV in a value, more than the measured values' mean size of 0.34 eV, and 0.43 eV in a change between two junctions, which beats predicting no change (0.73 eV) only through one of the five. Two barriers calculated as 1.1 eV were measured as 0.16 and 0.30 eV, and one calculated as −0.54 eV as 0.15 eV. HSE06, which hadn't been chosen beforehand, did better on the same five, with 0.37 eV in a value and 0.16 eV in a change. The barrier for electrons did worse than predicting no change, with a mean error of 1.2 eV on six junctions, whose values were derived from valence offsets and gaps, or from tunnelling fits that their authors call underestimates (Kim et al., 2017 and 2019; Cho et al., 2021). Alloys and the gaps are unchecked.", "properties": {"barrier for holes": {"bar": "missed, with too few cases, an error in a change of 0.43 eV, against a bar of 0.35 and 0.73 for predicting no change, and an error in a value of 0.58 eV, against a bar of 0.17", "least_change_taken_as_resolved": "0.75 eV"}}, "failed": {"barrier for electrons": "an error in a change of 0.83 eV, against a bar of 0.13 and 0.27 for predicting no change"}}, "warnings": "An alloy is one small ordered cell, the interfaces are undoped, and the atoms don't vibrate. Whether a layer could be grown, or would relax its strain, separate or take another structure, is untested. Each bulk layer keeps a centre of inversion, so a ferroelectric is calculated unpolarised. The superlattice's free planes can polarise. In five junctions with a titanate, barring their moves in the plane changed the r²SCAN line-up by up to 0.05 eV. Relaxed in the DFT code's r²SCAN, eleven alloys' lattice constants lay from 0.1% below to 0.8% above the interpolated ones, so an alloy's strains can be out by that much. Two B cations in equal amounts are in rock-salt order, whose gap may be far from a random alloy's. The layers share an AO plane at one interface and a BO₂ plane at the other, and the barriers are the mean of the two. Those planes leave no charge even where the cations' valences differ, so any electron gas is left out.", "definitions": "The barrier for electrons is the second layer's conduction edge less the first's, and that for holes is the first's valence edge less the second's. Of the four methods, the last is the result, and the only one that the check against measurements speaks of. The substrate only sets the lattice in the plane. Strain is positive under tension, against a lattice that in an alloy is interpolated linearly between calculated ones.", "barriers_from_the_first_layer_into_the_second_eV": {"r²SCAN": {"electrons": -0.675, "holes": 0.358}, "HSE06": {"electrons": -0.741, "holes": 0.247}, "dielectric-dependent hybrid": {"electrons": -0.756, "holes": 0.233}, "that hybrid with spin–orbit coupling": {"electrons": -0.657, "holes": 0.271}}, "calculated_alignment": "staggered (type II)", "layers": [{"material": "K₀.₅Ag₀.₅TaO₃", "is_an_ordered_model_of_an_alloy": true, "strains_along_the_cell_vectors_in_the_plane_percent": [-1.32, -1.32], "principal_strains_in_the_plane_percent": [-1.32, -1.32], "strain_along_the_growth_percent": 0.89, "mean_bonds_A": {"Ta–O": 1.978}, "mean_B_O_B_angles_degrees": {"in the plane": 167.6, "across the plane": 170.4}, "electronic_permittivity_r2scan": 5.35, "share_of_exact_exchange": 0.187, "orbitals_of_the_edges_r2scan": {"valence": {"O 2p": 0.479, "Ag 4d": 0.52}, "conduction": {"O 2p": 0.009, "Ta 5d": 0.967, "Ag 4d": 0.023}}, "gap_eV": {"r²SCAN": 2.417, "HSE06": 3.485, "dielectric-dependent hybrid": 3.659, "that hybrid with spin–orbit coupling": 3.496}, "structure_before_relaxing_A": {"symbols": ["O", "O", "O", "O", "O", "O", "O", "O", "O", "O", "O", "O", "Ta", "Ta", "Ta", "Ta", "K", "Ag", "K", "Ag"], "cell": [[5.524, 0.0, 0.0], [0.0, 5.524, 0.0], [0.0, 0.0, 7.980465]], "positions": [[1.2429, 1.5191, -0.199506], [4.0049, 1.2429, 0.199506], [1.5191, 4.2811, -0.199506], [4.2811, 4.0049, 0.199506], [0.276208, 0.0, 1.995116], [2.485792, 2.762, 1.995116], [1.2429, 1.5191, 4.189738], [4.0049, 1.2429, 3.790727], [1.5191, 4.2811, 4.189738], [4.2811, 4.0049, 3.790727], [-0.276208, 0.0, 5.985349], [3.038208, 2.762, 5.985349], [0.0, 0.0, 0.0], [2.762, 2.762, 0.0], [0.0, 0.0, 3.990232], [2.762, 2.762, 3.990232], [2.762, 0.0, 1.995116], [0.0, 2.762, 1.995116], [2.762, 0.0, 5.985349], [0.0, 2.762, 5.985349]]}, "structure_after_relaxing_A": {"symbols": ["O", "O", "O", "O", "O", "O", "O", "O", "O", "O", "O", "O", "Ta", "Ta", "Ta", "Ta", "K", "Ag", "K", "Ag"], "cell": [[5.524, 0.0, 0.0], [0.0, 5.524, 0.0], [0.0, 0.0, 7.987172]], "positions": [[1.25953, 1.502472, 7.810759], [4.018122, 1.256121, 0.000107], [1.505878, 4.267879, 7.987065], [4.26447, 4.021528, 0.176414], [0.088741, 0.142979, 1.996793], [2.618862, 2.673316, 1.996793], [1.25953, 1.502472, 4.17], [4.018122, 1.256121, 3.993479], [1.505878, 4.267879, 3.993693], [4.26447, 4.021528, 3.817173], [5.435259, -0.142979, 5.990379], [2.905138, 2.850684, 5.990379], [0.0, 0.0, -0.0], [2.762, 2.762, -0.0], [0.0, 0.0, 3.993586], [2.762, 2.762, 3.993586], [2.783319, -0.021387, 1.996793], [0.015, 2.747021, 1.996793], [2.740681, 0.021387, 5.990379], [-0.015, 2.776979, 5.990379]]}}, {"material": "K₀.₅Na₀.₅NbO₃", "is_an_ordered_model_of_an_alloy": true, "strains_along_the_cell_vectors_in_the_plane_percent": [-0.86, -0.86], "principal_strains_in_the_plane_percent": [-0.86, -0.86], "strain_along_the_growth_percent": 1.18, "mean_bonds_A": {"Nb–O": 1.977}, "mean_B_O_B_angles_degrees": {"in the plane": 167.0, "across the plane": 170.6}, "electronic_permittivity_r2scan": 5.58, "share_of_exact_exchange": 0.179, "orbitals_of_the_edges_r2scan": {"valence": {"O 2p": 0.998}, "conduction": {"O 2p": 0.012, "Nb 4d": 0.988}}, "gap_eV": {"r²SCAN": 2.1, "HSE06": 2.992, "dielectric-dependent hybrid": 3.136, "that hybrid with spin–orbit coupling": 3.11}, "structure_before_relaxing_A": {"symbols": ["O", "O", "O", "O", "O", "O", "O", "O", "O", "O", "O", "O", "Nb", "Nb", "Nb", "Nb", "K", "Na", "K", "Na"], "cell": [[5.524, 0.0, 0.0], [0.0, 5.524, 0.0], [0.0, 0.0, 7.921012]], "positions": [[1.2429, 1.5191, -0.198025], [4.0049, 1.2429, 0.198025], [1.5191, 4.2811, -0.198025], [4.2811, 4.0049, 0.198025], [0.2762, 0.0, 1.980253], [2.4858, 2.762, 1.980253], [1.2429, 1.5191, 4.158531], [4.0049, 1.2429, 3.762481], [1.5191, 4.2811, 4.158531], [4.2811, 4.0049, 3.762481], [-0.2762, 0.0, 5.940759], [3.0382, 2.762, 5.940759], [0.0, 0.0, 0.0], [2.762, 2.762, 0.0], [0.0, 0.0, 3.960506], [2.762, 2.762, 3.960506], [2.762, 0.0, 1.980253], [0.0, 2.762, 1.980253], [2.762, 0.0, 5.940759], [0.0, 2.762, 5.940759]]}, "structure_after_relaxing_A": {"symbols": ["O", "O", "O", "O", "O", "O", "O", "O", "O", "O", "O", "O", "Nb", "Nb", "Nb", "Nb", "K", "Na", "K", "Na"], "cell": [[5.524, 0.0, 0.0], [0.0, 5.524, 0.0], [0.0, 0.0, 7.97265]], "positions": [[1.229805, 1.532204, 7.80668], [4.019545, 1.257554, 0.00034], [1.504455, 4.266446, 7.972309], [4.294195, 3.991796, 0.165969], [0.086531, 0.139496, 1.993162], [2.622087, 2.675899, 1.993162], [1.229805, 1.532204, 4.152294], [4.019545, 1.257554, 3.985984], [1.504455, 4.266446, 3.986665], [4.294195, 3.991796, 3.820356], [5.437469, -0.139496, 5.979487], [2.901913, 2.848101, 5.979487], [-0.0, 0.0, 0.0], [2.762, 2.762, 0.0], [-0.0, 0.0, 3.986325], [2.762, 2.762, 3.986325], [2.787848, -0.02588, 1.993162], [0.032232, 2.729643, 1.993162], [2.736152, 0.02588, 5.979487], [-0.032232, 2.794357, 5.979487]]}}], "superlattice": {"thicknesses_A": {"K₀.₅Ag₀.₅TaO₃": 22.0, "K₀.₅Na₀.₅NbO₃": 25.9}, "atoms_held": [1, 3, 6, 8, 11, 14, 17, 20, 23, 26, 29, 31, 34, 36, 39, 42, 45, 48, 51, 53, 56, 59, 63, 66, 70, 73, 76, 79, 82, 85, 89, 92, 95, 98, 102, 105, 108, 111, 115, 118], "structure_before_relaxing_A": {"symbols": ["O", "O", "O", "O", "O", "O", "O", "O", "O", "O", "O", "O", "O", "O", "O", "O", "O", "O", "O", "O", "O", "O", "O", "O", "O", "O", "O", "O", "O", "O", "O", "O", "O", "Ta", "Ta", "Ta", "Ta", "Ta", "Ta", "Ta", "Ta", "Ta", "Ta", "Ta", "K", "K", "K", "Ag", "Ag", "Ag", "K", "K", "Ag", "Ag", "Ag", "O", "O", "O", "O", "O", "O", "O", "O", "O", "O", "O", "O", "O", "O", "O", "O", "O", "O", "O", "O", "O", "O", "O", "O", "O", "O", "O", "O", "O", "O", "O", "O", "O", "O", "O", "O", "O", "O", "O", "Nb", "Nb", "Nb", "Nb", "Nb", "Nb", "Nb", "Nb", "Nb", "Nb", "Nb", "Nb", "Nb", "K", "K", "K", "Na", "Na", "Na", "K", "K", "K", "K", "Na", "Na", "Na"], "cell": [[5.524, 0.0, 0.0], [0.0, 5.524, 0.0], [0.0, 0.0, 47.875835]], "positions": [[1.25953, 1.502472, 47.699422], [1.25953, 1.502472, 7.810759], [1.25953, 1.502472, 15.797931], [4.018122, 1.256121, 7.987279], [4.018122, 1.256121, 15.974451], [1.505878, 4.267879, 47.875728], [1.505878, 4.267879, 7.987065], [1.505878, 4.267879, 15.974237], [4.26447, 4.021528, 8.163586], [4.26447, 4.021528, 16.150758], [0.088741, 0.142979, 1.996793], [0.088741, 0.142979, 9.983965], [0.088741, 0.142979, 17.971137], [2.618862, 2.673316, 1.996793], [2.618862, 2.673316, 9.983965], [2.618862, 2.673316, 17.971137], [1.25953, 1.502472, 4.17], [1.25953, 1.502472, 12.157172], [1.25953, 1.502472, 20.144344], [4.018122, 1.256121, 3.993479], [4.018122, 1.256121, 11.980651], [4.018122, 1.256121, 19.967823], [1.505878, 4.267879, 3.993693], [1.505878, 4.267879, 11.980865], [1.505878, 4.267879, 19.968037], [4.26447, 4.021528, 3.817173], [4.26447, 4.021528, 11.804345], [4.26447, 4.021528, 19.791517], [5.435259, 5.381021, 5.990379], [5.435259, 5.381021, 13.977551], [2.905138, 2.850684, 5.990379], [2.905138, 2.850684, 13.977551], [2.905138, 2.850684, 21.964723], [0.0, 0.0, -0.0], [0.0, 0.0, 7.987172], [0.0, 0.0, 15.974344], [2.762, 2.762, 7.987172], [2.762, 2.762, 15.974344], [0.0, 0.0, 3.993586], [0.0, 0.0, 11.980758], [0.0, 0.0, 19.96793], [2.762, 2.762, 3.993586], [2.762, 2.762, 11.980758], [2.762, 2.762, 19.96793], [2.783319, 5.502613, 1.996793], [2.783319, 5.502613, 9.983965], [2.783319, 5.502613, 17.971137], [0.015, 2.747021, 1.996793], [0.015, 2.747021, 9.983965], [0.015, 2.747021, 17.971137], [2.740681, 0.021387, 5.990379], [2.740681, 0.021387, 13.977551], [5.509, 2.776979, 5.990379], [5.509, 2.776979, 13.977551], [5.509, 2.776979, 21.964723], [1.229805, 1.532204, 23.791916], [1.229805, 1.532204, 31.764566], [1.229805, 1.532204, 39.737216], [4.019545, 1.257554, 23.958226], [4.019545, 1.257554, 31.930876], [4.019545, 1.257554, 39.903526], [4.019545, 1.257554, 0.00034], [1.504455, 4.266446, 23.957545], [1.504455, 4.266446, 31.930195], [1.504455, 4.266446, 39.902845], [4.294195, 3.991796, 24.123855], [4.294195, 3.991796, 32.096505], [4.294195, 3.991796, 40.069155], [4.294195, 3.991796, 0.165969], [0.086531, 0.139496, 25.951048], [0.086531, 0.139496, 33.923698], [0.086531, 0.139496, 41.896348], [2.622087, 2.675899, 25.951048], [2.622087, 2.675899, 33.923698], [2.622087, 2.675899, 41.896348], [1.229805, 1.532204, 28.11018], [1.229805, 1.532204, 36.08283], [1.229805, 1.532204, 44.05548], [4.019545, 1.257554, 27.94387], [4.019545, 1.257554, 35.91652], [4.019545, 1.257554, 43.88917], [1.504455, 4.266446, 27.944551], [1.504455, 4.266446, 35.917201], [1.504455, 4.266446, 43.889851], [4.294195, 3.991796, 27.778242], [4.294195, 3.991796, 35.750892], [4.294195, 3.991796, 43.723542], [5.437469, 5.384504, 21.964723], [5.437469, 5.384504, 29.937373], [5.437469, 5.384504, 37.910023], [5.437469, 5.384504, 45.882673], [2.901913, 2.848101, 29.937373], [2.901913, 2.848101, 37.910023], [2.901913, 2.848101, 45.882673], [0.0, 0.0, 23.957886], [0.0, 0.0, 31.930536], [0.0, 0.0, 39.903186], [2.762, 2.762, 23.957886], [2.762, 2.762, 31.930536], [2.762, 2.762, 39.903186], [2.762, 2.762, 0.0], [0.0, 0.0, 27.944211], [0.0, 0.0, 35.916861], [0.0, 0.0, 43.889511], [2.762, 2.762, 27.944211], [2.762, 2.762, 35.916861], [2.762, 2.762, 43.889511], [2.787848, 5.49812, 25.951048], [2.787848, 5.49812, 33.923698], [2.787848, 5.49812, 41.896348], [0.032232, 2.729643, 25.951048], [0.032232, 2.729643, 33.923698], [0.032232, 2.729643, 41.896348], [2.736152, 0.02588, 21.964723], [2.736152, 0.02588, 29.937373], [2.736152, 0.02588, 37.910023], [2.736152, 0.02588, 45.882673], [5.491768, 2.794357, 29.937373], [5.491768, 2.794357, 37.910023], [5.491768, 2.794357, 45.882673]]}, "structure_after_relaxing_A": {"symbols": ["O", "O", "O", "O", "O", "O", "O", "O", "O", "O", "O", "O", "O", "O", "O", "O", "O", "O", "O", "O", "O", "O", "O", "O", "O", "O", "O", "O", "O", "O", "O", "O", "O", "Ta", "Ta", "Ta", "Ta", "Ta", "Ta", "Ta", "Ta", "Ta", "Ta", "Ta", "K", "K", "K", "Ag", "Ag", "Ag", "K", "K", "Ag", "Ag", "Ag", "O", "O", "O", "O", "O", "O", "O", "O", "O", "O", "O", "O", "O", "O", "O", "O", "O", "O", "O", "O", "O", "O", "O", "O", "O", "O", "O", "O", "O", "O", "O", "O", "O", "O", "O", "O", "O", "O", "O", "Nb", "Nb", "Nb", "Nb", "Nb", "Nb", "Nb", "Nb", "Nb", "Nb", "Nb", "Nb", "Nb", "K", "K", "K", "Na", "Na", "Na", "K", "K", "K", "K", "Na", "Na", "Na"], "cell": [[5.524, 0.0, 0.0], [0.0, 5.524, 0.0], [0.0, 0.0, 47.875835]], "positions": [[1.248419, 1.513746, 47.676376], [1.25953, 1.502472, 7.810759], [1.259211, 1.502617, 15.794607], [4.018122, 1.256121, 7.987279], [4.017735, 1.25577, 15.974153], [1.510118, 4.268008, 47.854868], [1.505878, 4.267879, 7.987065], [1.506037, 4.268079, 15.974073], [4.26447, 4.021528, 8.163586], [4.264504, 4.021319, 16.152429], [0.090491, 0.146194, 1.994092], [0.088741, 0.142979, 9.983965], [0.091189, 0.146674, 17.970127], [2.615131, 2.672791, 1.998386], [2.618862, 2.673316, 9.983965], [2.614978, 2.670418, 17.970099], [1.25601, 1.506112, 4.172316], [1.25953, 1.502472, 12.157172], [1.255586, 1.505789, 20.151632], [4.014709, 1.25258, 3.990711], [4.018122, 1.256121, 11.980651], [4.013629, 1.250279, 19.969466], [1.509844, 4.272492, 3.991088], [1.505878, 4.267879, 11.980865], [1.511135, 4.2718, 19.969347], [4.268204, 4.018548, 3.812955], [4.26447, 4.021528, 11.804345], [4.269209, 4.016186, 19.782711], [5.434752, 5.380032, 5.989522], [5.435259, 5.381021, 13.977551], [2.906332, 2.85133, 5.990665], [2.905138, 2.850684, 13.977551], [2.913708, 2.853813, 21.962469], [0.001656, 0.005109, -0.003087], [0.0, 0.0, 7.987172], [9.4e-05, 7.1e-05, 15.973676], [2.762, 2.762, 7.987172], [2.761728, 2.761708, 15.973674], [0.00084, 0.000376, 3.993317], [0.0, 0.0, 11.980758], [-0.000261, -0.001008, 19.966004], [2.762396, 2.761959, 3.9934], [2.762, 2.762, 11.980758], [2.762236, 2.761597, 19.965988], [2.788273, 5.49871, 1.986165], [2.783319, 5.502613, 9.983965], [2.78451, 5.501111, 17.970097], [0.015604, 2.74976, 1.983316], [0.015, 2.747021, 9.983965], [0.015664, 2.745741, 17.972675], [2.740237, 0.022193, 5.990206], [2.740681, 0.021387, 13.977551], [5.508591, 2.777552, 5.988258], [5.509, 2.776979, 13.977551], [5.509164, 2.775864, 21.98031], [1.229842, 1.531565, 23.800539], [1.229805, 1.532204, 31.764566], [1.229372, 1.532667, 39.735658], [4.009725, 1.250084, 23.981069], [4.019545, 1.257554, 31.930876], [4.019165, 1.257185, 39.90353], [4.018697, 1.254472, -0.021044], [1.511344, 4.275735, 23.981143], [1.504455, 4.266446, 31.930195], [1.504862, 4.267062, 39.903146], [4.282871, 4.002537, 24.164564], [4.294195, 3.991796, 32.096505], [4.294405, 3.991813, 40.070823], [4.288977, 3.999186, 0.153001], [0.091964, 0.148893, 25.954103], [0.086531, 0.139496, 33.923698], [0.088226, 0.141666, 41.897056], [2.612559, 2.669665, 25.954087], [2.622087, 2.675899, 33.923698], [2.620254, 2.674098, 41.895997], [1.231554, 1.53017, 28.119332], [1.229805, 1.532204, 36.08283], [1.232455, 1.52961, 44.058691], [4.02191, 1.260924, 27.947566], [4.019545, 1.257554, 35.91652], [4.0233, 1.260553, 43.88709], [1.500743, 4.263748, 27.947926], [1.504455, 4.266446, 35.917201], [1.501378, 4.263581, 43.887228], [4.291085, 3.994623, 27.772529], [4.294195, 3.991796, 35.750892], [4.292354, 3.99451, 43.719417], [5.431575, 5.371401, 21.962505], [5.435004, 5.381854, 29.938219], [5.437469, 5.384504, 37.910023], [5.434622, 5.380358, 45.88464], [2.904401, 2.850595, 29.9382], [2.901913, 2.848101, 37.910023], [2.906505, 2.852181, 45.87968], [-0.003647, -0.00414, 23.962884], [0.0, 0.0, 31.930536], [0.000165, 0.000306, 39.903429], [2.765311, 2.76493, 23.962844], [2.762, 2.762, 31.930536], [2.761865, 2.761966, 39.90318], [2.757216, 2.761116, -0.003654], [-0.000449, 0.000651, 27.945835], [0.0, 0.0, 35.916861], [0.000286, -7.2e-05, 43.889718], [2.761074, 2.762138, 27.94584], [2.762, 2.762, 35.916861], [2.76225, 2.762081, 43.889271], [2.786059, 5.499433, 25.96329], [2.787848, 5.49812, 33.923698], [2.788404, 5.497807, 41.896168], [0.035853, 2.725505, 25.961349], [0.032232, 2.729643, 33.923698], [0.032587, 2.729584, 41.896308], [2.734405, 0.027016, 21.975727], [2.735528, 0.026395, 29.93845], [2.736152, 0.02588, 37.910023], [2.738916, 0.024208, 45.870739], [5.490985, 2.79494, 29.938516], [5.491768, 2.794357, 37.910023], [5.488447, 2.796929, 45.87083]]}}, "run_times": ["r²SCAN relaxation of a strained layer in the DFT code, 4 runs (20 atoms): 41 to 45 s each on 16 vCPUs (AMD EPYC, Intel Xeon).", "r²SCAN bands and permittivity of a strained layer in the DFT code, 2 runs (20 atoms): 114 to 180 s each on 16 vCPUs (AMD EPYC, Intel Xeon).", "r²SCAN, HSE06, dielectric-dependent hybrid and spin–orbit levels of a strained layer in the DFT code, 2 runs (20 atoms): 89 to 95 s each on 16 vCPUs (AMD EPYC).", "r²SCAN relaxation of the superlattice (120 atoms): 172 s on 16 vCPUs (Intel Xeon)."]}